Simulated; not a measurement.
{"formula": "CsNa2CuS2", "space_group": "I4/mmm", "property": "band gap", "method": {"name": "HSE06, without phonons or spin–orbit coupling, but for the values that name the coupling", "program": "dft", "known_error": "In our tests on 80 compounds of Cu or Ag, HSE06 missed the measured gap by 0.35 eV on average, and was usually too narrow."}, "notes": ["Coordinates of k are in the reciprocal axes of the conventional cell."], "values": {"band_gap_eV": 3.29, "gap_type": "indirect", "valence_top_at": "zone-boundary point k = (0, 0, 1)", "conduction_bottom_at": "Γ", "least_direct_gap_eV": 3.83, "least_direct_gap_at": "Γ", "band_gap_with_spin_orbit_eV": 3.24}, "structure": {"cell": {"a": 4.912, "c": 13.533}, "sites": [["Cs", "2a", 0, 0, 0], ["Na", "4d", 0, 0.5, 0.25], ["Cu", "2b", 0, 0, 0.5], ["S", "4e", 0, 0, 0.3445]], "relaxed_in": "r²SCAN+rVV10", "starting_structure": "a calculated one, made by putting other elements into a structure from the Materials Project or the Crystallography Open Database and relaxing it with the learned potential PET-OMat"}, "ground_state": {"method": "r²SCAN+rVV10", "program": "dft", "energy_above_hull_meV_per_atom": 10, "band_gap_eV": 2.51, "magnetic_order": "none"}, "notes_on_the_results": {"notes": ["The gap with spin–orbit coupling is HSE06's, less the 0.05 eV that the coupling takes from the gap in r²SCAN on this structure.", "The remaining notes are on the crystal's structure and ground state.", "The crystal's relaxation began in space group I4mm with 6 atoms in the primitive cell, and ended within 0.03 Å of the higher symmetry of space group I4/mmm."]}, "run_times": {"this_property": ["HSE06 single point with band energies, 2 runs (6 atoms, 75 k-points): 9 s (bands at 1 k-point) and 16 s (bands at 5 k-points) on 16 vCPUs.", "r²SCAN single point, 2 runs (6 atoms): 5 s (75 k-points) and 7 s (243 k-points) on 4 vCPUs (AMD EPYC).", "r²SCAN single point with band energies, 2 runs (6 atoms, 75 k-points): 6 s (bands at 6 k-points) and 8 s (bands at 39 k-points) on 4 vCPUs (AMD EPYC).", "r²SCAN+SOC single point with band energies (6 atoms, 75 k-points, with a search for the band edges over many further k-points): 9 s on 16 vCPUs (Intel Xeon).", "Together these used 11 vCPU-minutes.", "Of these, the runs added for a study of the band edges with spin–orbit coupling (methods run: r²SCAN, r²SCAN+SOC) used 4.1 vCPU-minutes.", "A calculation may also rest on runs that weren't added for it."]}}